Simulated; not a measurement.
{"formula": "Ti3Ni4Ge2Si2", "space_group": "Immm", "property": "electric field gradients and quadrupole couplings", "method": {"name": "r²SCAN", "program": "our DFT code", "known_error": "In our tests on 74 crystals, 83 quadrupole couplings of various elements lay typically 10% from the measured ones, and within 25% four times in five, though small ones can be far off."}, "notes": ["The gradients are for atoms at rest. Vzz is the tensor's principal value of largest size. A coupling is the size of eQVzz/h, for the isotope's tabulated quadrupole moment Q (Stone, IAEA, INDC(NDS)-0833, 2021). A site's number counts its element's sites in the structure's order.", "The gradient at Ni is less sure than the known error says. In our repeats of gradients over 0.3 × 10²¹ V/m² that passed our other checks, our DFT code's and VASP's sizes differed by over a quarter at 17 of 48 sites of Ni and 12 of 44 of Ir, against 4% of all others."], "caution": "Some of these results are doubtful; see the notes after them.", "values": {"sites": {"Ti1": {"Vzz_1e21_V_per_m2": -1.72, "asymmetry": 0.84, "Vzz_axis": "along c (towards a neighbouring Si)", "isotope": "49Ti", "quadrupole_coupling_size_MHz": 10.3, "highest_NQR_line_MHz": 2.04}, "Ti2": {"Vzz_1e21_V_per_m2": -2.93, "asymmetry": 0.73, "Vzz_axis": "along c", "isotope": "49Ti", "quadrupole_coupling_size_MHz": 17.5, "highest_NQR_line_MHz": 3.53}, "Ni": {"Vzz_1e21_V_per_m2": 1.4, "asymmetry": 0.23, "isotope": "61Ni", "quadrupole_coupling_size_MHz": 5.47, "highest_NQR_line_MHz": 2.76}, "Ge": {"Vzz_1e21_V_per_m2": 7.76, "asymmetry": 0.6, "isotope": "73Ge", "quadrupole_coupling_size_MHz": 36.8, "highest_NQR_line_MHz": 5.95}, "Si": {"Vzz_1e21_V_per_m2": -2.18, "asymmetry": 0.29}}}, "structure": {"cell": {"a": 3.73, "b": 6.333, "c": 12.28}, "sites": [["Ti", "2a", 0, 0, 0], ["Ti", "4j", 0.5, 0, 0.3735], ["Ni", "8l", 0, 0.3004, 0.3185], ["Ge", "4h", 0, 0.2003, 0.5], ["Si", "4i", 0, 0, 0.2137]], "relaxed_in": "r²SCAN", "starting_structure": "a calculated one from the Open Quantum Materials Database"}, "ground_state": {"method": "r²SCAN", "program": "our DFT code", "energy_above_hull_meV_per_atom": 12, "magnetic_order": "none"}, "notes_on_the_results": {"notes": ["At Ni, Ge and Si, a coarser mesh of k-points may change the gradient by up to a quarter, or by 0.04 × 10²¹ V/m² where it is small.", "Where the asymmetry is near 1, Vzz's sign and axis say little."]}, "run_times": {"this_property": ["Our DFT code, r²SCAN single point with electric field gradients (11 atoms, 1,296 k-points): 18 s on 16 vCPUs (AMD EPYC).", "Our DFT code, r²SCAN single point with electric field gradients (11 atoms, 648 k-points): 33 s on 4 vCPUs (AMD EPYC).", "Together these used 7.0 vCPU-minutes."]}}